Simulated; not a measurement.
{"formula": "Na4Ge2Te5", "space_group": "P-1", "property": "electric field gradients and quadrupole couplings", "method": {"name": "r²SCAN+rVV10", "program": "dft", "known_error": "In our tests on 74 crystals, 83 quadrupole couplings of various elements lay typically 10% from the measured ones, and within 25% four times in five, though small ones can be far off."}, "notes": ["The gradients are for atoms at rest. Vzz is the tensor's principal value of largest size. A coupling is the size of eQVzz/h, for the isotope's tabulated quadrupole moment Q (Stone, IAEA, INDC(NDS)-0833, 2021). A site's number counts its element's sites in the structure's order.", "Spin–orbit coupling is left out, which can move the gradients at and beside Te. In our tests it moved some heavy elements' by next to nothing, and Bi's in Bi₂Se₃ by over half.", "The remaining notes are on the crystal's structure and ground state.", "The gap in r²SCAN+rVV10 is typically 20 to 30% too narrow, by our tests."], "caution": "Some of these results are doubtful; see the notes after them.", "values": {"sites": {"Na1": {"Vzz_1e21_V_per_m2": -0.7, "asymmetry": 0.57, "Vzz_axis": "towards a neighbouring Te", "isotope": "23Na", "quadrupole_coupling_size_MHz": 1.77, "highest_NQR_line_MHz": 0.931}, "Na2": {"Vzz_1e21_V_per_m2": 0.58, "asymmetry": 0.04, "Vzz_axis": "at 83° to its shortest bond (to Te)", "isotope": "23Na", "quadrupole_coupling_size_MHz": 1.45, "highest_NQR_line_MHz": 0.727}, "Na3": {"Vzz_1e21_V_per_m2": 0.54, "asymmetry": 0.95, "Vzz_axis": "at 65° to its shortest bond (to Te)", "isotope": "23Na", "quadrupole_coupling_size_MHz": 1.35, "highest_NQR_line_MHz": 0.77}, "Na4": {"Vzz_1e21_V_per_m2": -0.57, "asymmetry": 0.99, "isotope": "23Na", "quadrupole_coupling_size_MHz": 1.43, "highest_NQR_line_MHz": 0.822}, "Ge1": {"Vzz_1e21_V_per_m2": 6.15, "asymmetry": 0.69, "isotope": "73Ge", "quadrupole_coupling_size_MHz": 29.1, "highest_NQR_line_MHz": 4.66}, "Ge2": {"Vzz_1e21_V_per_m2": 6.94, "asymmetry": 0.44, "isotope": "73Ge", "quadrupole_coupling_size_MHz": 32.9, "highest_NQR_line_MHz": 5.39}, "Te1": {"Vzz_1e21_V_per_m2": 57.1, "asymmetry": 0.16}, "Te2": {"Vzz_1e21_V_per_m2": 59.6, "asymmetry": 0.15}, "Te3": {"Vzz_1e21_V_per_m2": -49.2, "asymmetry": 0.61}, "Te4": {"Vzz_1e21_V_per_m2": 58.3, "asymmetry": 0.16}, "Te5": {"Vzz_1e21_V_per_m2": 58.3, "asymmetry": 0.09}}}, "structure": {"cell": {"a": 7.854, "b": 9.553, "c": 10.608, "alpha": 68.74, "beta": 70.84, "gamma": 68.13}, "sites": [["Na", "2i", 0.0334, 0.2638, 0.4828], ["Na", "2i", 0.1812, 0.0489, 0.086], ["Na", "2i", 0.2252, 0.5591, 0.076], ["Na", "2i", 0.3745, 0.3652, 0.6912], ["Ge", "2i", 0.3943, 0.7617, 0.6446], ["Ge", "2i", 0.4151, 0.9391, 0.7552], ["Te", "2i", 0.1016, 0.6695, 0.7877], ["Te", "2i", 0.1029, 0.1559, 0.7819], ["Te", "2i", 0.302, 0.9434, 0.4059], ["Te", "2i", 0.3085, 0.4701, 0.3751], ["Te", "2i", 0.4885, 0.234, 0.0167]], "relaxed_in": "r²SCAN+rVV10", "starting_structure": "a measured one from the Crystallography Open Database"}, "ground_state": {"method": "r²SCAN+rVV10", "program": "dft", "energy_above_hull_meV_per_atom": 0, "magnetic_order": "none"}, "notes_on_the_results": {"notes": ["Where the asymmetry is near 1, Vzz's sign and axis say little."]}, "run_times": {"this_property": ["r²SCAN+rVV10 single point with electric field gradients (22 atoms, 60 k-points): 25 s on 16 vCPUs (AMD EPYC)."]}}